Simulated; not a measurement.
{"formula": "Nb2VGa2", "space_group": "P4/mbm", "property": "Bader charges", "method": {"name": "r²SCAN, with Bader's analysis of the density", "program": "our DFT code", "known_error": "In our tests on over 100 crystals, our DFT code's and VASP's mean charges of an element differed by 0.01 e in the median, and by about 0.3 e at most, in perchlorates, where our DFT code's match a calculation with all the electrons."}, "notes": ["A Bader charge is not an oxidation state: in a salt it's usually smaller, and in an alloy it also counts how the atoms share the space.", "Our own script averages the atoms' charges, and gives any maximum of the density on a bond between two like atoms of a non-metal or metalloid to those atoms.", "Electrons between the atoms, as in an electride, count as an atom's unless the density has a maximum there.", "The remaining notes are on the crystal's structure and ground state.", "r²SCAN can give a metal moments that are too large, or that the real one lacks, and can choose the wrong order."], "caution": "The crystal's structure or ground state is in some doubt; see the notes after the results.", "values": {"mean_charges_e": {"Nb": 0.75, "V": 0.65, "Ga": -1.08}, "mean_basin_volumes_Å3": {"Nb": 16.3, "V": 13.5, "Ga": 17.0}}, "structure": {"cell": {"a": 6.699, "c": 3.562}, "sites": [["Nb", "4g", 0.174, 0.674, 0], ["V", "2b", 0, 0, 0.5], ["Ga", "4h", 0.3708, 0.8708, 0.5]], "relaxed_in": "r²SCAN", "starting_structure": "a calculated one from the Alexandria database"}, "ground_state": {"method": "r²SCAN", "program": "our DFT code", "energy_above_hull_meV_per_atom": 51, "magnetic_order": "ferromagnetic", "kind_of_order_is_decided_in_this_method": false}, "notes_on_the_results": {"notes": ["The remaining notes are on the crystal's structure and ground state.", "The magnetic order is undecided, since the lowest states are too close to rank with confidence."]}, "run_times": {"this_property": ["Our DFT code, r²SCAN single point with Bader charges (10 atoms, 576 k-points, spin-polarised): 39 s on 16 vCPUs (AMD EPYC)."]}}